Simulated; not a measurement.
{"formula": "MgAl10O16", "space_group": "R3m", "property": "surface energy and band edges", "of": {"face": "(1 1 -2 0)", "termination": "half a plane of Al4O8, with MgAl6O8 at 1.40 Å beneath it as cut"}, "method": {"name": "r²SCAN on a slab, with HSE06 for the band edges that are marked so", "program": "dft", "known_error": "In our tests on ten faces, ionisation energies were on average 0.4 eV off in HSE06 and 0.8 in r²SCAN, and up to 1.1 and 1.7 too low (MgO), and seven faces' affinities 0.3 and 0.4 eV off on average, and up to 0.9 and 1.2; the surface energy is untested."}, "notes": ["The band edges are the crystal's own, and leave out the face's states in the gap.", "The cut leaves half of one plane on each side, and a face that ends in a whole plane can have very different values.", "The cut breaks 18.1 Al–O (1.75 to 2.01 Å) and 2.3 Mg–O (1.92 Å) bonds per nm², for the two new faces together.", "The slab is bare and stoichiometric. A learned potential (PET-OMat) chose its cut and starting positions, from which r²SCAN relaxed it, with its middle held. A reconstruction may have been missed.", "The remaining notes are on the crystal's structure and ground state.", "The gap in r²SCAN is typically 20 to 30% too narrow, by our tests."], "caution": "Some of these results are doubtful; see the notes after them.", "structure": {"cell": {"a": 5.659, "c": 27.115}, "sites": [["Mg", "3a", 0, 0, 0.0002], ["Al", "3a", 0, 0, 0.1186], ["Al", "3a", 0, 0, 0.3121], ["Al", "3a", 0, 0, 0.5], ["Al", "3a", 0, 0, 0.6207], ["Al", "9b", 0.1613, 0.8387, 0.8894], ["Al", "9b", 0.168, 0.832, 0.3964], ["O", "3a", 0, 0, 0.1873], ["O", "3a", 0, 0, 0.4343], ["O", "3a", 0, 0, 0.6873], ["O", "3a", 0, 0, 0.9275], ["O", "9b", 0.1542, 0.8458, 0.2675], ["O", "9b", 0.1654, 0.8346, 0.7625], ["O", "9b", 0.1659, 0.8341, 0.5236], ["O", "9b", 0.1871, 0.8129, 0.0214]], "relaxed_in": "r²SCAN", "starting_structure": "a calculated one from the Materials Project", "slab": {"atoms": 162, "thickness_A": 17.0, "surface_cell": {"a": 9.61, "b": 9.8, "gamma": 109.9}}}, "values": {"surface_energy_J_per_m2": 2.0, "ionisation_energy_eV": 6.96, "electron_affinity_eV": 1.42, "ionisation_energy_hse06_eV": 7.77, "electron_affinity_hse06_eV": 1.2, "gap_at_face_eV": 3.78, "filled_surface_states_above_valence_top_eV": 0.58, "empty_surface_states_below_conduction_bottom_eV": 1.18, "tensile_surface_stress_averaged_over_directions_N_per_m": 1.3, "outer_atoms_move_out_from_slab_middle_A": {"O": {"least": -0.26, "greatest": 0.11}, "Al": {"least": -0.33, "greatest": -0.16}}}, "ground_state": {"method": "r²SCAN", "program": "dft", "energy_above_hull_meV_per_atom": 30, "magnetic_order": "none"}, "notes_on_the_results": {"notes": ["Relaxing forms new Al–O bonds of 1.89 Å in place of severed ones.", "It moves Al atoms by up to 1.4 Å, so the values are of a face that has rearranged, and may no longer end as it was cut.", "The surface stress isn't converged with thickness: a thinner slab gives 1.7 N/m."]}, "run_times": {"this_property": ["The learned potential PET-OMat, first guess at the structure, which DFT may not use (27 atoms): 8 s on 4 vCPUs (Intel Xeon).", "The learned potential PET-OMat, screening and relaxations of candidate slabs, 6 runs: from 1.8 min (at most 128 atoms, 1 face) to 10 min (at most 128 atoms, 9 faces) on 16 vCPUs, summing to 27 min.", "r²SCAN single point, 19 runs: from 21 s (81 atoms, 16 k-points, cell with vacuum) to 9.4 min (162 atoms, 40 k-points, cell with vacuum) on 16 vCPUs (AMD EPYC), summing to 47 min.", "r²SCAN single point, 5 runs (27 atoms): from 11 s (48 k-points) to 41 s (64 k-points) on 4 vCPUs, summing to 2.2 min.", "r²SCAN relaxation in a fixed cell, 2 runs (4 k-points, cell with vacuum): 45 s (108 atoms, 6 steps) and 2.1 min (162 atoms, 11 steps) on 16 vCPUs (AMD EPYC).", "r²SCAN single point with band energies (162 atoms, 9 k-points, bands at 14 k-points, cell with vacuum): 3.1 min on 16 vCPUs (AMD EPYC).", "r²SCAN single point with band energies, 2 runs (27 atoms, bands at 1 k-point): 8 s (25 k-points) and 8 s (32 k-points) on 4 vCPUs (AMD EPYC).", "HSE06 single point with band energies (27 atoms, 25 k-points, bands at 1 k-point): 18 s on 16 vCPUs (AMD EPYC).", "HSE06 single point (108 atoms, 4 k-points, cell with vacuum): 1.8 h on 16 vCPUs (Intel Xeon).", "Together these used 51 vCPU-hours.", "These runs were for 7 cuts of its faces together."]}}